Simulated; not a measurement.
{"formula": "Bi3S4Cl", "space_group": "C2/m", "property": "electric field gradients and quadrupole couplings", "method": {"name": "r²SCAN+rVV10", "program": "dft", "known_error": "In our tests on 74 crystals, 83 quadrupole couplings of various elements lay typically 10% from the measured ones, and within 25% four times in five, though small ones can be far off."}, "notes": ["The gradients are for atoms at rest. Vzz is the tensor's principal value of largest size. A coupling is the size of eQVzz/h, for the isotope's tabulated quadrupole moment Q (Stone, IAEA, INDC(NDS)-0833, 2021, and for Bi arXiv:2503.19488). A site's number counts its element's sites in the structure's order. The gradients are calculated with harder PAW data than usual, which can change the gradients at elements other than Bi by about a tenth.", "Spin–orbit coupling is left out, which can move the gradients at and beside Bi. In our tests it moved some heavy elements' by next to nothing, and Bi's in Bi₂Se₃ by over half.", "The remaining notes are on the crystal's structure and ground state.", "The ground state's two gaps alone don't show whether spin–orbit coupling has inverted the bands.", "Without spin–orbit coupling, the gap in r²SCAN+rVV10 of a compound of Pb, Bi or Po can be far wider than the real one, as it is in PbTe and Bi₂Te₃.", "With spin–orbit coupling a gap in r²SCAN+rVV10 is usually too narrow, unless the bands are inverted, so it needn't be nearer the real one than the gap without."], "caution": "Some of these results are doubtful; see the notes after them.", "values": {"sites": {"Bi1": {"Vzz_1e21_V_per_m2": 3.06, "asymmetry": 0.19, "Vzz_axis": "along c", "isotope": "209Bi", "quadrupole_coupling_size_MHz": 31.2, "highest_NQR_line_MHz": 5.19}, "Bi2": {"Vzz_1e21_V_per_m2": 16.1, "asymmetry": 0.92, "Vzz_axis": "towards a neighbouring S", "isotope": "209Bi", "quadrupole_coupling_size_MHz": 164, "highest_NQR_line_MHz": 25.4}, "S1": {"Vzz_1e21_V_per_m2": -3.05, "asymmetry": 0.56, "isotope": "33S", "quadrupole_coupling_size_MHz": 5.13, "highest_NQR_line_MHz": 2.69}, "S2": {"Vzz_1e21_V_per_m2": 0.29, "asymmetry": 0.69, "isotope": "33S", "quadrupole_coupling_size_MHz": 0.49, "highest_NQR_line_MHz": 0.264}, "Cl": {"Vzz_1e21_V_per_m2": -8.11, "asymmetry": 0.56, "isotope": "35Cl", "quadrupole_coupling_size_MHz": 16.0, "highest_NQR_line_MHz": 8.41}}}, "structure": {"cell": {"a": 12.793, "b": 4.001, "c": 8.308, "beta": 112.88}, "sites": [["Bi", "2a", 0, 0, 0], ["Bi", "4i", 0.2011, 0, 0.7125], ["S", "4i", 0.1707, 0, 0.3329], ["S", "4i", 0.3634, 0, 0.0536], ["Cl", "2d", 0, 0.5, 0.5]], "relaxed_in": "r²SCAN+rVV10", "starting_structure": "a calculated one, made by putting other elements into a structure from the Materials Project or the Crystallography Open Database and relaxing it with the learned potential PET-OMat"}, "ground_state": {"method": "r²SCAN+rVV10", "program": "dft", "energy_above_hull_meV_per_atom": 11, "magnetic_order": "none"}, "notes_on_the_results": {"notes": ["By Löwdin's projections, Bi1's p orbital along the axis of Vzz holds 0.71 electrons, and the two across it 0.72 each on average; Bi2's p orbital along the axis of Vzz holds 0.68 electrons, and the two across it 0.71 each on average. These counts move charge from anions to cations, so they compare only between sites with like neighbours, and to about 0.03 electron. In our tests an imbalance of under 0.2 electron followed the gradient poorly.", "Where the asymmetry is near 1, Vzz's sign and axis say little."]}, "run_times": {"this_property": ["r²SCAN+rVV10 single point with electric field gradients (8 atoms, 225 k-points, 800 eV cutoff): 35 s on 4 vCPUs (Intel Xeon).", "r²SCAN+rVV10 single point (8 atoms, 225 k-points): 48 s on 4 vCPUs (Intel Xeon).", "Together these used 5.5 vCPU-minutes."]}}